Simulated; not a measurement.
{"formula": "BaAu2Sn2", "space_group": "I4/mmm", "property": "Mössbauer parameters", "of": {"nucleus": "119Sn"}, "method": {"name": "r²SCAN", "program": "dft", "known_error": "In our tests its isomer shifts missed 27 measured ones by 0.12 mm/s on average, and its splittings were typically a quarter off, and too large for tin(II)."}, "notes": ["The parameters are for atoms at rest. Velocities are for the γ ray of 23.87 keV. The splitting has the sign of eQVzz, for the excited level's tabulated quadrupole moment Q of −132 mb (Stone, IAEA, INDC(NDS)-0833, 2021).", "The isomer shift is against CaSnO₃ or SnO₂, from the density at the nucleus by a straight line that is fitted to the measured shifts of 27 sites. How well it ranks similar crystals hasn't been tested.", "Spin–orbit coupling is left out, which can move the gradients at and beside Au and Sn. In our tests it moved some heavy elements' by next to nothing, and Bi's in Bi₂Se₃ by over half."], "caution": "The crystal's structure or ground state is in some doubt; see the notes after the results.", "values": {"sites": {"Sn": {"isomer_shift_mm_per_s": 2.03, "quadrupole_splitting_mm_per_s": -0.65, "Vzz_1e21_V_per_m2": 7.82, "asymmetry": 0, "Vzz_axis": "along c (towards a neighbouring Sn)"}}}, "structure": {"cell": {"a": 4.906, "c": 11.14}, "sites": [["Ba", "2a", 0, 0, 0], ["Au", "4d", 0, 0.5, 0.25], ["Sn", "4e", 0, 0, 0.3679]], "relaxed_in": "r²SCAN", "starting_structure": "a calculated one from the Open Quantum Materials Database"}, "ground_state": {"method": "r²SCAN", "program": "dft", "energy_above_hull_meV_per_atom": 31, "magnetic_order": "none"}, "notes_on_the_results": {"notes": ["By Löwdin's projections, Sn's valence shell holds 1.50 s and 2.91 p electrons, of which the p orbital along the axis of Vzz holds 0.86 electrons, and the two across it 1.03 each on average. These counts move charge from anions to cations, so they compare only between sites with like neighbours, and to about 0.03 electron. In our tests an imbalance of under 0.2 electron followed the gradient poorly. In a few test crystals an s electron was worth about +3.6 mm/s of shift, and a p electron −0.4.", "The remaining notes are on the crystal's structure and ground state.", "The crystal lies 31 meV per atom above another structure of this formula, a measured one (COD 4338536) in space group P4/nmm."]}, "run_times": {"this_property": ["r²SCAN single point with electric field gradients (5 atoms, 3,200 k-points): 16 s on 16 vCPUs (Intel Xeon).", "r²SCAN single point with electric field gradients (5 atoms, 1,600 k-points): 35 s on 4 vCPUs (Intel Xeon).", "r²SCAN single point (5 atoms, 600 k-points): 20 s on 4 vCPUs (Intel Xeon).", "Together these used 7.9 vCPU-minutes."]}}